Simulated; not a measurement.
{"property": "core-level binding energies and their shifts (XPS)", "surface": "hydroxylated α-Al₂O₃(1-102), with 4.1 terminal OH and 4.1 bridging OH per nm²", "species": "What this step leaves on the surface.", "step": "First ligand exchange, on hydroxylated α-Al₂O₃(1-102), with 4.1 terminal OH and 4.1 bridging OH per nm²: SiMe₃(NMe₂) binds at O–H and loses NMe₂ as HNMe₂", "equation": "O–H* + SiMe₃(NMe₂) → O–SiMe₃* + HNMe₂", "notation": "A star marks what is bound to the surface. Me is methyl and NMe₂ is dimethylamido.", "molecules": ["SiMe₃(NMe₂), (dimethylamino)trimethylsilane (DMATMS)", "HNMe₂, dimethylamine"], "structure_from": "r²SCAN+rVV10 in our DFT code relaxed it, after a search with a learned potential. In that functional the step's energy is -1.08 eV, where a negative one is downhill. That doesn't show that the step occurs, and the product may have lower forms.", "series": ["Core levels after a step on several surfaces: SiMe₃(NMe₂) binds at X–H and loses NMe₂ as HNMe₂, changing the surface"], "slab": "The slab was cut from the bulk crystal, with 3 layers of five planes, of which the lowest is held. Water was split on it, at places that were sought with the learned potential PET-MAD and ranked in r²SCAN+rVV10. Its back has the same ending, which is held too. Here its cell has 100 O, 60 Al, 28 H, Si and 3 C in all, on 1.22 nm², which makes 0.82 of the added species per nm². The clean face is metastable, as a rearranged form of a slab of 180 atoms lies about 0.3 eV lower in r²SCAN+rVV10.", "definition": "A binding energy is the energy that takes one electron out of that atom's core shell, with the other electrons relaxed and the nuclei held, as in the main line of an X-ray photoelectron spectrum (XPS). It counts from the clean face's vacuum level, with the substrate's own lines held where they are on the clean face, as spectra are aligned in practice. A measured spectrum counts from the sample's Fermi level, and so lies several eV lower, so it's the distances between the lines here, the substrate's included, that compare with one. A shift is this line less the other, so that a positive one is a higher binding energy. Its initial-state part is the change in the depth of the shell's Kohn–Sham level without a hole, and its final-state part is the rest, which is negative where the hole is better screened. Satellites, multiplets and vibrations are left out.", "method": "Plane-wave PAW DFT in VASP 6.6.1, in r²SCAN, HSE06 and PBEsol, all on that one structure, with a cutoff of 450 eV, real-space projectors, Gaussian smearing of 0.05 eV, the Γ point, and the Coulomb kernel cut off across the vacuum. The PAW files are O, Al_GW, H, Si_GW and C. Each energy is the difference of two self-consistent total energies, with and without the hole (ΔSCF). The hole is spherical and has no spin, and the rest of the core is frozen. The runs have no spin. The electron leaves the slab. Our own classical correction turns the thin slab, with a hole in every cell, into a thick solid with one hole. It treats the hole as a charge in a layered dielectric (after Komsa and Pasquarello, Phys. Rev. Lett. 110, 095505, 2013), whose permittivity is the slab's own answer to a field in r²SCAN. With a hole the bands' fillings are held, with few or no empty bands, so VASP's warnings of too few bands and of their order are expected. The energy is minimised until a step gains under 3 meV, or for at most 16 steps (twice, if those still gain over 30), in PBEsol from the ground state's orbitals, and then in each other functional from the last one's. That aims at the state which grows out of the ground state, though where the hole pulls an empty level down, electrons can drift into it. Charges are Bader's, from critic2, and count the hole's own. They're only a rough guide to a shift, since a hole makes its atom's basin swell, and the border between two atoms of one element moves easily. So a species' gain of Bader electrons overstates what the hole draws from the slab, most of all where its atom is bonded to the surface. A bond here is a distance within about 0.4 Å of the sum of two covalent radii. For H that is 0.3 Å, so a line's fragment may be named without an H that bridges to the surface.", "scale": "The calculation gives only differences, so each functional is made to match one measured line of each element, which no shift depends on: Si 2p3/2 at 107.1 eV in SiH4 gas (our estimate from the 107.3 eV that Ozaki et al., 2016 give for Si 2p, which we take for the doublet's centre); C 1s at 290.84 eV in CH4 gas (as given by Wang and Chong, 2025); O 1s at 539.9 eV in H2O gas (as given by Ozaki et al., 2016); Al 2p3/2 at 72.7 eV from the Fermi level in aluminium (as given by Preobrajenski et al., 2021), with HSE06 made to match r²SCAN on AlCl3 gas instead. ", "known_errors": "Our lab check was on OH, water and small molecules on oxides, half of them on TiO₂. r²SCAN missed 14 measured shifts between two lines of one element in one sample by 0.30 eV on average, or 11% of their mean size (HSE06 by 0.31 eV and PBEsol by 0.29 eV), and by 1.1 at most, and had the right sign in 14 of the 14 of 0.2 eV or more. It missed 4 distances between lines of unlike elements by 0.34 eV on average, or 0.16% (HSE06 by 0.26 eV and PBEsol by 0.53 eV), and by 0.5 at most. That met our own marks. It had no case like this one, with such a species on this sort of substrate, so these values' errors may be larger. The scale of Al is set in a metallic crystal, and carries over to other materials less well. On such scales r²SCAN's binding energies of gases were off from measurements by -0.1 to +0.1 eV for Sn, -1.2 to -0.3 eV for Ti, -1.1 to -0.3 eV for Cr, +0.3 to +0.4 eV for Fe and +0.2 to +0.9 eV for Co (at most 0.3%), and no other element was tested. A distance between such a line and another element's has that error too, and shifts between like compounds should be surer. On the molecules by which we chose the PAW files, r²SCAN's shifts differed on average from those of all-electron PySCF, whose whole core relaxes, by 0.18 eV for Si (7%; 6 molecules; 0.11 eV in the final-state part alone), 0.05 eV for C (1%; 10 molecules; 0.03 eV in the final-state part alone), 0.03 eV for O (2%; 8 molecules; 0.05 eV in the final-state part alone) and 0.15 eV for Al (6%; 6 molecules; 0.09 eV in the final-state part alone). In tests on a few insulators and semiconductors, a line moved by 0.03 eV on average and 0.16 at most with the holes twice as far apart, at the same coverage (21 holes, in PBEsol); by 0.03 eV on average and 0.10 at most with a thicker slab (9 holes, in PBEsol); by 0.01 eV on average and 0.08 at most with a finer k-mesh (15 holes, in PBEsol); by 0.03 eV on average and 0.13 at most with a cutoff of 600 eV and exact projectors (9 holes, in r²SCAN). Between our thin slabs of one compound, the distance of the substrate's own lines from each other varies by up to about 0.4 eV (0.7 in SrTiO₃). No shift of a surface species from a free molecule was checked against measurements, and such a one also has the error of the face's vacuum level. The lines are for this coverage, and include the field of the species in the other cells. In three PBEsol tests outside metals, a quarter of the coverage moved a line by 0.14 to 0.37 eV, or 14 to 27% of the species' change to the vacuum level. A line also depends on its structure: bonds 0.02 Å shorter moved one molecule's Hf 4f by 0.22 eV.", "doubts_on_the_structure": ["Each line's atom is described by its bonds in the structure that was used."], "substrate": {"about": "Its own lines are of a hole on one atom near the clean slab's middle, which is only 6 Å under its outermost atoms, moved by their initial-state shifts to the mean of that element's atoms there.", "binding_energy_eV": {"Al 2p3/2": {"r²SCAN": 78.97, "HSE06": 78.89, "PBEsol": 78.68}, "O 1s": {"r²SCAN": 535.82, "HSE06": 535.76, "PBEsol": 535.87}}, "electronic_permittivity_in_the_slab's_middle_in_r²SCAN": 3.1, "change_of_the_vacuum_level_from_the_clean_face's_in_r²SCAN_eV": 0.07}, "lines": [{"line": "Si 2p3/2", "atom": "Si1", "which_is": "Si in C3H9Si, bonded to 3 C, and to O of the surface", "atoms_like_it_with_itself": 1, "bond_lengths_ang": {"C": [1.87, 1.87, 1.87], "surface O": [1.63]}, "height_over_the_clean_face's_outermost_heavy_atom_ang": 1.5, "binding_energy_eV": {"r²SCAN": 105.14, "HSE06": 105.15, "PBEsol": 105.07}, "shifts": [{"from": "free SiMe3(NMe2)'s Si bonded to N and 3 C", "eV": {"r²SCAN": -0.72, "HSE06": -0.73, "PBEsol": -0.79}, "initial-state_part_in_r²SCAN_eV": -0.06, "final-state_part_in_r²SCAN_eV": -0.66}], "in_r²SCAN": {"bader_charge_without_and_with_the_hole_e": [2.91, 2.33], "species'_gain_of_bader_electrons_with_the_hole": 0.23, "correction_for_the_hole's_images_already_included_eV": 3.2}}, {"line": "C 1s", "atom": "C2", "which_is": "C in C3H9Si, bonded to 3 H and Si", "atoms_like_it_with_itself": 3, "bond_lengths_ang": {"H": [1.09, 1.09, 1.09], "Si": [1.87]}, "height_over_the_clean_face's_outermost_heavy_atom_ang": 2.1, "binding_energy_eV": {"r²SCAN": 288.72, "HSE06": 288.75, "PBEsol": 288.72}, "shifts": [{"from": "free SiMe3(NMe2)'s C bonded to 3 H and Si", "eV": {"r²SCAN": -0.95, "HSE06": -0.95, "PBEsol": -1.02}, "initial-state_part_in_r²SCAN_eV": -0.2, "final-state_part_in_r²SCAN_eV": -0.75}], "in_r²SCAN": {"bader_charge_without_and_with_the_hole_e": [-0.76, -1.41], "species'_gain_of_bader_electrons_with_the_hole": 0.08, "correction_for_the_hole's_images_already_included_eV": 3.26}}, {"line": "O 1s", "atom": "O3", "which_is": "surface O bonded to Al, and to Si of the species", "atoms_like_it_with_itself": 1, "bond_lengths_ang": {"Al": [1.78], "species Si": [1.63]}, "hydrogen_bonds": ["accepted from O, 1.70 Å from the H"], "height_over_the_clean_face's_outermost_heavy_atom_ang": 0.0, "binding_energy_eV": {"r²SCAN": 535.28, "HSE06": 535.21, "PBEsol": 535.34}, "shifts": [{"from": "the substrate's own line", "eV": {"r²SCAN": -0.54, "HSE06": -0.55, "PBEsol": -0.53}, "initial-state_part_in_r²SCAN_eV": -0.68, "final-state_part_in_r²SCAN_eV": 0.14}], "in_r²SCAN": {"bader_charge_without_and_with_the_hole_e": [-1.61, -0.92], "correction_for_the_hole's_images_already_included_eV": 3.02}}], "agreement_of_the_functionals": {"shifts_whose_sign_they_agree_on": 3, "shifts_whose_sign_they_disagree_on": 0, "their_mean_span": "0.05 eV, or 7% of the shifts' mean size"}, "clean_face's_top_atoms'_binding_energies_in_r²SCAN_eV": ["O bonded to H and Al, 0.0 Å deep: 536.35", "O bonded to H and 3 Al, 1.3 Å deep: 537.24", "O bonded to 3 Al, 1.4 Å deep: 534.99", "O bonded to 4 Al, 2.3 Å deep: 535.87", "O bonded to 4 Al, 3.5 Å deep: 535.55", "O bonded to 4 Al, 3.5 Å deep: 536.12"], "structure": {"about": "In Å, with z along the outward normal. The atoms with lines are numbered, and the rest of the species and the slab's nearest atoms follow.", "cell_ang": [[10.798, 0.0, 0.0], [0.674, 11.272, 0.0], [0.0, 0.0, 27.0]], "atoms": ["Si1 0.00 0.00 0.00", "C2 1.39 -1.10 0.59", "O3 0.36 0.63 -1.47", "C -0.26 1.42 1.18", "H -1.03 2.10 0.80", "H -0.58 1.08 2.17", "H 0.66 2.00 1.31", "C -1.58 -0.98 -0.18", "H -1.93 -1.44 0.75", "H -1.42 -1.83 -0.87", "H -2.40 -0.36 -0.56", "H 1.48 -1.97 -0.08", "H 1.21 -1.48 1.60", "H 2.34 -0.57 0.59", "H -0.87 1.60 -2.12", "Al 1.02 0.00 -2.99", "O -2.15 -3.94 -1.47", "H -3.35 -2.93 -2.08", "O -3.25 0.40 -2.85", "O -1.28 2.25 -2.77", "O 0.93 1.78 -3.81", "Al -2.32 -1.04 -3.27", "O -0.76 -0.24 -3.82", "O 0.95 -1.86 -2.85", "H 3.30 -0.66 -2.09", "H -2.26 -4.56 -0.75", "H 4.34 -2.19 -0.73", "O 2.91 0.00 -2.76", "O -3.72 -2.26 -2.75", "O -1.51 -2.73 -3.78", "H -4.00 2.30 -0.73", "O 4.49 -1.60 -1.47", "Al 0.12 3.47 -3.32", "Al -1.42 -4.53 -2.99", "Al -0.88 1.43 -4.61", "Al 1.87 -3.30 -3.31"]}, "run_times": ["the ground state of a slab in VASP, in PBEsol and then r²SCAN and then HSE06, with its answer to a field (192 atoms): 2,936 s on 16 vCPUs (AMD EPYC).", "a core hole of a slab in VASP, in PBEsol and then r²SCAN and then HSE06, 3 runs (192 atoms): 1,117 to 1,262 s each on 16 vCPUs (AMD EPYC)."]}